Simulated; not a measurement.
{"formula": "Li2MnV(PO4)2(OH)2", "space_group": "P-1", "property": "magnetic ordering temperature, exchange couplings and magnons", "method": {"name": "r²SCAN+U (U = 1.7 eV on Mn and 1 eV on V) fit to collinear orders' energies, with a classical Monte Carlo", "program": "The DFT code and UppASD 6.0.2", "known_error": "On oxides and fluorides with a U it was mostly too low, and came within a quarter of the measured ordering temperature for 7 of 9 in our first test but only 1 of 11 in a second, where it gave 0.1 to 2 times the measured one, and it was far too high for a ferromagnetic iodide."}, "notes": ["These values belong to the calculated collinear order, which may well not be the real one, and another order would have others.", "The couplings are from the energies of collinear orders, with the relaxed crystal held. 27 runs were made, in cells of up to 36 atoms. The k-meshes have 30 to 72 points.", "The Curie–Weiss temperature is much rougher than an ordering temperature, and can have the wrong sign where couplings compete.", "A coupling's neighbours are the number of such pairs that an atom of its first site has, on average.", "With a U the couplings and magnons may still be too strong. Classical spins order too low, which can hide that in the temperature.", "The remaining notes are on the crystal's structure and ground state.", "In our tests on oxides, the gap in r²SCAN with a U missed measured ones by 0.5 eV on average, and was about as often too wide as too narrow.", "r²SCAN+U can choose the wrong magnetic order, or give one to a crystal that really has none."], "caution": "Some of these results are doubtful; see the notes after them.", "values": {"neel_temperature_K": null, "mean_field_temperature_K": 81, "curie_weiss_temperature_K": 64, "model_keeps_the_order": true, "magnon_bandwidth_meV": 31, "fastest_magnon_speed_km_per_s": 0.9, "mean_spins_with_what_they_induce_μB": {"Mn": 4.0, "V": 2.0}, "chief_couplings": [{"pair": "Mn–V", "distance_Å": 3.61, "neighbours": 2, "spins": "parallel", "J_meV": 9.7}, {"pair": "Mn–V", "distance_Å": 5.15, "neighbours": 2, "spins": "opposed", "J_meV": 0.37}, {"pair": "Mn–V", "distance_Å": 5.66, "neighbours": 2, "spins": "opposed", "J_meV": -0.37}, {"pair": "Mn–V", "distance_Å": 6.05, "neighbours": 2, "spins": "parallel", "J_meV": 0.7}, {"pair": "V–V", "distance_Å": 5.15, "neighbours": 2, "spins": "opposed", "J_meV": -0.19}, {"pair": "V–V", "distance_Å": 5.37, "neighbours": 2, "spins": "opposed", "J_meV": -0.11}, {"pair": "V–V", "distance_Å": 7.21, "neighbours": 2, "spins": "parallel", "J_meV": -0.25}, {"pair": "Mn–Mn", "distance_Å": 7.21, "neighbours": 2, "spins": "parallel", "J_meV": 0.1}]}, "structure": {"cell": {"a": 5.148, "b": 5.372, "c": 7.215, "alpha": 104.64, "beta": 110.49, "gamma": 99.29}, "sites": [["Li", "2i", 0.2498, 0.6063, 0.1756], ["Mn", "1a", 0, 0, 0], ["V", "1b", 0, 0, 0.5], ["H", "2i", 0.36, 0.0679, 0.3412], ["P", "2i", 0.3244, 0.6325, 0.769], ["O", "2i", 0.117, 0.6377, 0.8771], ["O", "2i", 0.1611, 0.9529, 0.2713], ["O", "2i", 0.2688, 0.794, 0.6171], ["O", "2i", 0.3135, 0.3434, 0.6535], ["O", "2i", 0.3614, 0.2486, 0.0646]], "relaxed_in": "r²SCAN+U (U = 1.7 eV on Mn and 1 eV on V)", "starting_structure": "a calculated one from the Materials Project"}, "ground_state": {"method": "r²SCAN+U", "program": "dft", "energy_above_hull_meV_per_atom": 10, "magnetic_order": "antiferromagnetic", "kind_of_order_is_decided_in_this_method": false}, "notes_on_the_results": {"notes": ["They are fitted to E = −Σ J e·e over pairs of unit vectors, so a positive J favours parallel spins. There are 16 couplings, out to 7.3 Å, which take in those of longer bonds. Of the couplings, 8 are too small to tell from none, and taken as none. The fit has no separate term for 2 bonds within that reach, the shortest at 7.19 Å, so their couplings are either missing or taken in by others. The fit misses the energies by 0.06 meV per spin, where those energies span 21 meV per spin.", "All of one atom's couplings add up to: Mn +20.9, V +20.8 meV. In such a sum each counts as positive where it favours this order. In the model, parallel spins lie 0.31 meV per spin above this order, with the structure held.", "This order isn't quite stable in the model, but cooling it in UppASD finds nothing that is lower by a thousandth of its energy.", "In a classical Monte Carlo (UppASD) it orders at 25 K, against 81 K in mean field. In one direction the order has next to no stiffness, so the Monte Carlo's figure depends much on the shape of the sample that was simulated, and isn't given as a value.", "The magnons are from linear spin-wave theory without anisotropy. The long waves' speed in the slowest direction couldn't be settled.", "With the same couplings, quantum spins that all had one S would have mean-field and Curie–Weiss temperatures (S + 1)/S times as large as these classical ones. But the model's moments differ in size, and if the real spins do too, no such factor holds.", "The remaining notes are on the crystal's structure and ground state.", "The magnetic order is undecided, since the lowest states are too close to rank with confidence.", "The gap depends on the order: in r²SCAN+U and on the same k-points, another state, with a net moment of 6.0 μB per formula unit, has a gap that is 0.15 eV narrower."]}, "run_times": {"this_property": ["r²SCAN+U single point, 27 runs (spin-polarised): from 8 s (18 atoms, 72 k-points) to 35 s (36 atoms, 40 k-points) on 16 vCPUs, summing to 8.5 min.", "UppASD, classical Heisenberg Monte Carlo temperature scan with the model's ground state and spin waves (4 spins and 24 couplings per cell, supercells of some thousands of spins): 21 s on 16 vCPUs (AMD EPYC).", "Together these used 2.4 vCPU-hours."]}}